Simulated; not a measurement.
{"formula": "Mg14CoSn", "space_group": "P-6m2", "property": "Bader charges", "method": {"name": "r²SCAN, with Bader's analysis of the density", "program": "our DFT code", "known_error": "In our tests on over 100 crystals, our DFT code's and VASP's mean charges of an element differed by 0.01 e in the median, and by about 0.3 e at most, in perchlorates, where our DFT code's match a calculation with all the electrons."}, "notes": ["A Bader charge is not an oxidation state: in a salt it's usually smaller, and in an alloy it also counts how the atoms share the space.", "Our own script averages the atoms' charges, and gives any maximum of the density on a bond between two like atoms of a non-metal or metalloid to those atoms.", "Electrons between the atoms, as in an electride, count as an atom's unless the density has a maximum there.", "The values leave out spin–orbit coupling.", "The remaining notes are on the crystal's structure and ground state.", "r²SCAN puts the magnetic metals Cr, Fe and Co too low in energy beside many of their compounds, so one that has been made can seem unstable, most of all where that element is among its competing phases.", "r²SCAN can give a metal moments that are too large, or that the real one lacks, and can choose the wrong order."], "caution": "Some of these results are doubtful; see the notes after them.", "values": {"mean_charges_e": {"Mg": null, "Co": -3.92, "Sn": -2.97}, "mean_basin_volumes_Å3": {"Mg": null, "Co": 53.4, "Sn": 52.6}, "electrons_outside_the_atoms_per_formula_unit": null}, "structure": {"cell": {"a": 6.27, "c": 10.082}, "sites": [["Mg", "2g", 0, 0, 0.2512], ["Mg", "3j", 0.8352, 0.1648, 0], ["Mg", "3k", 0.8328, 0.1672, 0.5], ["Mg", "6n", 0.496, 0.504, 0.2382], ["Co", "1c", "1/3", "2/3", 0], ["Sn", "1d", "1/3", "2/3", 0.5]], "relaxed_in": "r²SCAN", "starting_structure": "a calculated one from the Alexandria database"}, "ground_state": {"method": "r²SCAN", "program": "our DFT code", "energy_above_hull_meV_per_atom": 92, "magnetic_order": "antiferromagnetic"}, "notes_on_the_results": {"notes": ["The density has maxima away from the nuclei, whose 3.47 electrons per formula unit belong to no atom.", "Some are so faint that a small change of the density could remove them. Mg has +0.74 e with them and about +0.62 without, so its charge is not settled.", "For the same reason we give no value for Mg's mean volume.", "The basins leave out 10% of the cell, where the density is under 0.001 electrons per bohr³ or belongs to no atom.", "The remaining notes are on the crystal's structure and ground state.", "In its magnetic order, a distortion shifts atoms by up to 0.02 Å, which is averaged out in the structure that is given."]}, "run_times": {"this_property": ["Our DFT code, r²SCAN single point with Bader charges (32 atoms, 324 k-points, spin-polarised): 5.8 min on 16 vCPUs (Intel Xeon)."]}}